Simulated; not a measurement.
{"formula": "SnP3O9", "space_group": "P312", "property": "dielectric response", "method": {"name": "r²SCAN perturbation theory, at 0 K", "program": "dft", "known_error": "In our tests against measurements, in r²SCAN, electronic permittivities of main-group and closed-shell compounds were typically 4% too high (65 crystals), and static ones under 20 were 4% off (85, mostly measured at room temperature)."}, "notes": ["The indices and the reflectance, at normal incidence, hold well below the gap and above the vibrations, and the polarisability is by Clausius and Mossotti's relation. A single permittivity is a mean over directions, and the single index and the reflectance follow from the mean electronic permittivity. The principal indices are listed lowest first, and the birefringence is their spread.", "Tensors have x along a and y in the plane of a and b, and a Born tensor is that of the atom at its site's listed position, with a row for each direction of the field. An element's sites are numbered in the structure's order.", "The listed frequencies are harmonic, at Γ and transverse, with each degenerate set given once. Stability away from Γ wasn't calculated.", "The static permittivity is for a cell that keeps its shape, so it leaves out any part from a piezoelectric strain.", "The values leave out spin–orbit coupling.", "The remaining notes are on the crystal's structure and ground state.", "The gap in r²SCAN is typically 20 to 30% too narrow, by our tests."], "caution": "Some of these results are doubtful; see the notes after them.", "structure": {"cell": {"a": 6.854, "c": 10.44}, "sites": [["Sn", "1a", 0, 0, 0], ["Sn", "1b", 0, 0, 0.5], ["P", "6l", 0.1238, 0.3957, 0.2786], ["O", "6l", 0.0542, 0.3056, 0.1485], ["O", "6l", 0.102, 0.4881, 0.6963], ["O", "6l", 0.2443, 0.0014, 0.39]], "relaxed_in": "r²SCAN", "starting_structure": "a calculated one from the Materials Project"}, "values": {"static_permittivity": 7.3, "electronic_permittivity": 2.41, "ionic_permittivity": 4.89, "refractive_index": 1.55, "principal_refractive_indices": [1.533, 1.533, 1.592], "birefringence": 0.059, "reflectance_below_the_gap": 0.047, "electronic_polarisability_Å3_per_formula_unit": 16.2, "static_permittivity_tensor": [[5.92, 0, 0], [0, 5.92, 0], [0, 0, 10.1]], "electronic_permittivity_tensor": [[2.35, 0, 0], [0, 2.35, 0], [0, 0, 2.54]], "born_charges_e": [{"site": "Sn1", "mean": 3.44, "tensor": [[2.84, 0, 0], [0, 2.84, 0], [0, 0, 4.66]]}, {"site": "Sn2", "mean": 4.4, "tensor": [[4.04, 0, 0], [0, 4.04, 0], [0, 0, 5.13]]}, {"site": "P", "mean": 3.64, "tensor": [[3.0, -0.11, 0.05], [0.62, 4.44, 0.27], [-0.12, -0.29, 3.46]]}, {"site": "O1", "mean": -1.51, "tensor": [[-0.77, 0.12, 0.08], [0.05, -1.72, -0.99], [0.14, -0.77, -2.04]]}, {"site": "O2", "mean": -1.74, "tensor": [[-2.05, 0.98, 0.06], [1.36, -2.24, -0.07], [0.01, -0.13, -0.93]]}, {"site": "O3", "mean": -1.69, "tensor": [[-1.71, 0.56, 0.84], [0.5, -1.25, -0.5], [0.8, -0.48, -2.11]]}], "infrared_active_frequencies_cm-1": [6, 60, 74, 96, 104, 110, 121, 121, 140, 202, 242, 300, 305, 307, 346, 355, 365, 400, 413, 463, 468, 473, 517, 539, 549, 630, 669, 766, 771, 909, 994, 1011, 1081, 1096, 1146, 1243, 1248, 1262], "permittivity_that_each_adds": [0.0, 0.57, 0.05, 0.92, 0.02, 1.62, 0.06, 0.01, 0.02, 0.35, 0.04, 0.01, 0.1, 0.15, 0.0, 0.0, 0.01, 0.0, 0.07, 0.02, 0.18, 0.0, 0.04, 0.0, 0.01, 0.0, 0.0, 0.01, 0.1, 0.0, 0.12, 0.22, 0.0, 0.02, 0.04, 0.0, 0.01, 0.11], "other_optical_frequencies_cm-1": [122, 150, 186, 336, 364, 476, 558, 632, 665, 909, 1188, 1356], "highest_polar_longitudinal_frequency_cm-1": 1352}, "ground_state": {"method": "r²SCAN", "program": "dft", "energy_above_hull_meV_per_atom": 34, "magnetic_order": "none"}, "notes_on_the_results": {"notes": ["Of the 4.89 that the ions add to the mean permittivity, 1.62 comes from the vibration at 110 cm⁻¹ (kinetic energy 72% Sn and 22% O), 0.92 from that at 96 cm⁻¹ (64% O, 25% Sn and 11% P) and 0.57 from that at 60 cm⁻¹ (84% O). The polar vibrations' mean frequency, weighted by what each adds and taken over inverse squares, is 108 cm⁻¹.", "The lowest optical vibration's kinetic energy is 79% O and 19% P, and the highest one's 56% O and 44% P.", "The lowest frequency is too near zero to tell whether the crystal would distort, since for such a vibration a real one under 20 cm⁻¹ can't be told from an imaginary one.", "The stiffness against its softest strain is too small, or too uncertain, to tell whether the structure is mechanically stable.", "The remaining notes are on the crystal's structure and ground state.", "Learned potentials relaxed some other structures of this formula and put them higher, and DFT didn't calculate them, so one may still be lower."]}, "run_times": {"this_property": ["r²SCAN DFPT Γ-point phonons, permittivity and Born charges with their ground state (26 atoms, 24 k-points, further k-points of its own for the field's response): 52 s on 16 vCPUs (AMD EPYC)."]}}